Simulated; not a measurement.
{"step": "Al(CH3)3* → Al(CH3)2* + CH3*", "face": "Al₃Sc(111)", "about": "Part of a network of reactions for the thermal atomic layer deposition of Al3Sc on itself. The slab was cut from the crystal at rev-vdW-DF2's lattice (a = 4.094 Å), and is 7.3 Å thick, with its lowest 50% of atoms held and Al and Sc outermost. In rev-vdW-DF2 it had the lowest surface energy of 9 endings of 5 low-index faces that aren't polar, each in its smallest cell, at chemical potentials midway between those of the film's equilibria with its two neighbouring solids. In rev-vdW-DF2's tests of this slab with Cl, CO and an adatom, a finer k-mesh than the energies' moved an energy of adsorption by up to 0.03 eV (2.3%), a wider cell (where the site was the same) by 0.04 eV (2.8%), and more held layers by 0.11 eV (7.6%), where the percentages are of those energies' mean size.", "method": "Plane-wave PAW DFT in our DFT code. rev-vdW-DF2 made the structures and vibrations, from starts that learned potentials proposed, and r²SCAN+rVV10, optB88-vdW and RPBE are single points on those structures. optB88-vdW is close kin to rev-vdW-DF2, so their agreement shows little, and RPBE has no dispersion, so it binds large fragments too weakly. A star marks what is adsorbed. Each fragment is alone in its cell on a clean face, where a film that grows is crowded and rough. Energies are electronic, with no zero-point energy unless they say so. The slab is Al48Sc16, with its lowest 32 atoms held, in a cell of 1.16 nm² by 25 Å, with a dipole correction. Its k-mesh is 2×2 shifted for structures and 3×3 shifted for energies, which are extrapolated from a Gaussian smearing of 0.2 eV. Each energy had a search for lower electronic states. rev-vdW-DF2's also tested for a magnet, and the other methods have spin only where it found one. Wavenumbers are with the slab held still, so by the reduced mass the stretch of a bond to one of its atoms is too low, by up to about half where that atom is much the lighter. Reactants and products are each at their lowest found, and apart, from runs that aren't among those timed here. For a metal complex that any cycle doses, a whole silane, H2, O2, O3 and N2O, that is only among the forms in which it lands from the gas. Free molecules and solids were relaxed in rev-vdW-DF2 too, in cells and meshes of their own, and each method has one cutoff for them and the slab. Atoms count as bonded within 1.22 times the sum of their covalent radii plus 0.1 Å, and hollows of different stacking aren't told apart.", "search": "The learned potential PET-MAD began 18 scans and 40 guesses with the bonds half made, and refined the lowest, which it also tried at 24 other places. Another learned potential climbed from 32 copies of the lowest tops. DFT tried 3 of the lowest paths, and a lower one may exist. Moves between sites and conformers are taken to be faster than the step. One calculator jumped between all these structures, which is the likely cause of any warning on its trajectory's energy.", "known_errors": ["Against 15 barriers of small molecules on Ru, Rh, Ir and NiAl, derived from measurements (three are those of functionals that match molecular beams, one of them RPBE), the mean absolute error was 0.41 eV (46% of the mean size) in rev-vdW-DF2, 0.50 (55%) in r²SCAN+rVV10, 0.35 (39%) in optB88-vdW and 0.16 (18%) in RPBE. On average rev-vdW-DF2 put the 7 from the gas 0.56 eV (77%) too low, the 5 splittings on the surface 0.29 eV (31%) too low and the 3 recombinations 0.28 eV (22%) too high. In rev-vdW-DF2, 29 differences between them of over 0.2 eV (0.87 on average) were 58% off, and 86% had the right sign. So rev-vdW-DF2 missed our pass mark (0.2 eV and 25%, with differences under 50% off and 85% right in sign). RPBE met it. Trends between faces are barely tested. No measured case had a halogen, a precursor or a large ligand, or was on Mo or a silicide.", "In all 26 whole reactions that were checked against tabulated enthalpies (of metal halides, carbonyls and RuO₄), all four methods put the way from the gaseous precursor to the film too far uphill, by a mean 1.6 to 1.9 eV a molecule (47% to 57% of the mean size). Their spread doesn't show this error, and how it's shared among the steps is unknown.", "A random 162 steps were searched again on PET-MAD alone, about three times as hard and from another seed. In rev-vdW-DF2 its top was over 0.1 eV lower (about 14% of a typical barrier) in 24, and that much higher in 11. Only 10 of the lower ones were converged saddles that lead to the products, and those were at most 0.5 eV lower.", "As a test of the program alone, VASP made r²SCAN+rVV10 single points on the same structures for 1099 steps of smaller fragments without spin. Its barriers differed from our DFT code's by a mean 0.004 eV (0.6% of their mean size), and by at most 0.03."], "outcome": "The top is a saddle that was converged on DFT's forces, with a negative curvature along its mode. DFT relaxations from its two sides gave the structures before and after it. Those could stop at 0.05 eV/Å, so either may be a shelf and no true minimum.", "top_above_the_reactants_eV": {"rev-vdW-DF2": 0.21, "r²SCAN+rVV10": 0.16, "optB88-vdW": 0.25, "RPBE": 0.3, "range": "0.14 eV, 61% of their mean size (0.09 eV without RPBE)"}, "top_above_the_free_molecule_eV": {"rev-vdW-DF2": -0.86, "r²SCAN+rVV10": -0.99, "optB88-vdW": -0.86, "RPBE": 0.1, "range": "1.09 eV, 155% of their mean size (0.13 eV without RPBE)", "signs": "differ, but only by RPBE's"}, "reaction_energy_eV": {"rev-vdW-DF2": -0.35, "r²SCAN+rVV10": -0.42, "optB88-vdW": -0.3, "RPBE": -0.28, "range": "0.14 eV, 41% of their mean size (0.12 eV without RPBE)", "signs": "agree"}, "rates": {"about": "By transition-state theory, at kT/h over the highest in free energy of the top and the two sides, with no tunnelling, diffusion or count of equivalent paths. Where two fragments meet, a constant is per site, and is to be multiplied by both coverages. The adsorbate's atoms vibrate harmonically on a rigid slab, with imaginary modes and those under 50 cm⁻¹ raised to that, which understates the entropy of what is loosely bound.", "°C": [200, 300, 400], "forward": {"rev-vdW-DF2_zero_point_change_to_the_top_eV": -0.01, "rev-vdW-DF2_prefactor_over_the_top_at_300_°C_per_s": "9.7e+11", "log10_rate_constant_per_s": {"rev-vdW-DF2": [9.8, 10.2, 10.4], "r²SCAN+rVV10": [10.3, 10.6, 10.8], "optB88-vdW": [9.4, 9.8, 10.1], "RPBE": [8.8, 9.4, 9.8], "range": [1.5, 1.2, 1.0], "range_without_RPBE": [0.9, 0.8, 0.7]}}, "backward": {"rev-vdW-DF2_zero_point_change_to_the_top_eV": -0.01, "rev-vdW-DF2_prefactor_over_the_top_at_300_°C_per_s": "2.2e+12", "log10_rate_constant_per_s": {"rev-vdW-DF2": [6.4, 7.5, 8.2], "r²SCAN+rVV10": [6.3, 7.3, 8.1], "optB88-vdW": [6.6, 7.6, 8.3], "RPBE": [6.3, 7.4, 8.1], "range": [0.3, 0.3, 0.2], "range_without_RPBE": [0.3, 0.3, 0.2]}}, "from_the_gas": {"about": "Of an ideal gas that is trapped at every collision, and then either leaves or takes this step, on 15 sites a nm².", "collisions_per_site_and_s_at_10_Pa": [9500.0, 8600.0, 8000.0], "log10_chance_per_collision": {"rev-vdW-DF2": [0.0, 0.0, -0.1], "r²SCAN+rVV10": [0.0, 0.0, 0.0], "optB88-vdW": [0.0, 0.0, -0.1], "RPBE": [-7.3, -6.9, -6.7], "range": [7.3, 6.9, 6.7], "range_without_RPBE": [0.0, 0.0, 0.1]}}}, "in_rev-vdW-DF2": {"apart": {"Al(CH3)3*": "Al to 2 Al and 1 Sc; C to 1 Sc; H to 1 Sc", "Al(CH3)2*": "Al to 2 Al and 1 Sc; C to 1 Sc", "CH3*": "C to 1 Al and 1 Sc; H to 1 Sc"}, "along_the_path": {"before": {"eV_against_the_top_on_the_structures_mesh": -0.23, "parting_Al1–C10_Å": 2.0, "bonded": "Al to 2 Al and 1 Sc; C to 1 Sc; H to 1 Sc"}, "top": {"eV_against_the_top_on_the_structures_mesh": 0.0, "parting_Al1–C10_Å": 2.4, "bonded": "Al to 2 Al and 1 Sc; C to 1 Sc; C to 1 Al"}, "after": {"eV_against_the_top_on_the_structures_mesh": -0.54, "parting_Al1–C10_Å": 4.37, "bonded": "Al to 2 Al and 1 Sc; C to 1 Sc; C to 1 Al and 1 Sc; H to 1 Sc"}}, "at_the_top": {"bonds_to_the_slab_Å": {"Al1–Al(s)": [2.66, 2.77], "Al1–Sc(s)": [2.94], "C6–Sc(s)": [2.81], "C10–Al(s)": [2.17]}, "own_bonds_Å": {"Al1–C2": 1.98, "Al1–C6": 2.0, "Al1–C10": 2.4}, "bader_charge_e": -0.72, "bader_charges_e": {"Al1": 1.6, "C2": -0.7, "C6": -0.75, "C10": -0.79}, "work_function_eV": {"clean": 4.43, "with_it": 4.15}, "d_band_centre_of_the_bonded_atoms_when_clean_eV": 1.95, "largest_move_of_a_slab_atom_Å": 0.15, "wavenumbers_cm-1": "140i 62 91 99 122 145 158 176 180 190 225 251 351 541 571 593 599 607 638 668 703 1171 1205 1225 1341 1355 1396 1397 1401 1411 2804 2835 2846 2915 2933 2987 2987 2997 2999", "structure_Å": "Al1 0.00 0.00 2.17; C2 0.29 1.42 3.51; H3 -0.57 2.12 3.49; H4 1.20 2.01 3.31; H5 0.35 1.01 4.53; C6 -1.30 -1.42 2.71; H7 -0.73 -2.17 3.28; H8 -2.00 -0.92 3.41; H9 -1.95 -2.02 2.04; C10 2.10 -1.15 2.19; H11 3.19 -0.92 2.15; H12 1.84 -0.53 3.07; H13 1.99 -2.20 2.51; Sc(s) -1.46 -1.21 -0.09; Al(s) 1.43 -1.24 0.13; Al(s) -0.05 1.34 -0.13"}}, "run_times": ["a search for a fragment's poses with the learned potential PET-MAD (77 atoms): 816 s on 16 vCPUs (AMD EPYC).", "a search for a step's saddles with the learned potential PET-MAD (77 atoms): 1,396 s on 16 vCPUs (AMD EPYC).", "rev-vdW-DF2 search for a saddle and its ends in our DFT code, with the learned potential PET-MAD choosing the steps, 2 runs (77 atoms): 393 to 572 s each on 16 vCPUs (AMD EPYC).", "rev-vdW-DF2 relaxation of a slab in our DFT code (64 atoms): 17 s on 16 vCPUs (AMD EPYC).", "rev-vdW-DF2 single point on a slab in our DFT code, with a search for lower electronic states, 3 runs (64 to 77 atoms): 14 to 184 s each on 16 vCPUs (AMD EPYC).", "r²SCAN+rVV10 single point on a slab in our DFT code, with a search for lower electronic states, 2 runs (64 to 77 atoms): 59 to 114 s each on 16 vCPUs (AMD EPYC).", "optB88-vdW single point on a slab in our DFT code, with a search for lower electronic states, 2 runs (64 to 77 atoms): 23 to 46 s each on 16 vCPUs (AMD EPYC).", "RPBE single point on a slab in our DFT code, with a search for lower electronic states, 2 runs (64 to 77 atoms): 12 to 29 s each on 16 vCPUs (AMD EPYC).", "searches for saddles and their ends with a learned potential, and not DFT (77 atoms): 37 s on one shared H100.", "rev-vdW-DF2 force constants of an adsorbate by finite differences in our DFT code, 3 runs (77 atoms): 275 to 413 s each on 16 vCPUs (AMD EPYC)."]}